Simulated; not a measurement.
{"formula": "C15H11Cl2NOS", "space_group": "P-1", "property": "refractive index and optical absorption", "method": {"name": "r²SCAN+rVV10 by independent particles, moved to HSE06's gap, without excitons, local fields, phonons or spin–orbit coupling", "program": "dft", "known_error": "In our tests on three crystals of molecules or rare-gas atoms the refractive index was 6 to 9% too high, partly because their relaxed cells are denser than the measured ones."}, "notes": ["Local fields, which are strong in a molecule or a molecular ion, would lower the index most along its bonds, and can halve the birefringence, though they hardly changed a carbonate's.", "The onsets rest on HSE06's gap, which is too narrow in such crystals, and leave out excitons, which lower a real edge and so take back much of that error, or reverse it. In our two tests, that gap lay 0.3 and 0.4 eV above the measured edge of absorption.", "Coordinates of k are in the reciprocal axes of the conventional cell.", "The remaining notes are on the crystal's structure and ground state.", "In a crystal of molecules, the gap in r²SCAN+rVV10 was typically 35 to 45% narrower than by G₀W₀ in our tests."], "structure": {"cell": {"a": 7.839, "b": 9.226, "c": 9.85, "alpha": 89.14, "beta": 76.49, "gamma": 73.07}, "sites": [["C", "2i", 0.0124, 0.1909, 0.2909], ["C", "2i", 0.0688, 0.709, 0.9308], ["C", "2i", 0.0919, 0.7448, 0.0611], ["C", "2i", 0.1535, 0.5625, 0.87], ["C", "2i", 0.183, 0.7853, 0.6302], ["C", "2i", 0.1947, 0.6342, 0.131], ["C", "2i", 0.205, 0.0798, 0.0665], ["C", "2i", 0.2571, 0.4515, 0.9392], ["C", "2i", 0.259, 0.6827, 0.5145], ["C", "2i", 0.2755, 0.4883, 0.07], ["C", "2i", 0.2864, 0.8709, 0.668], ["C", "2i", 0.3098, 0.9826, 0.1622], ["C", "2i", 0.437, 0.665, 0.4359], ["C", "2i", 0.4643, 0.8535, 0.5919], ["C", "2i", 0.4622, 0.2496, 0.5232], ["H", "2i", 0.028, 0.8578, 0.1099], ["H", "2i", 0.0637, 0.2809, 0.3217], ["H", "2i", 0.1362, 0.5319, 0.7697], ["H", "2i", 0.1793, 0.6149, 0.4854], ["H", "2i", 0.2108, 0.6625, 0.2327], ["H", "2i", 0.2291, 0.9515, 0.7575], ["H", "2i", 0.3169, 0.3365, 0.8933], ["H", "2i", 0.3542, 0.8645, 0.1226], ["H", "2i", 0.4328, 0.0167, 0.1597], ["H", "2i", 0.4531, 0.0812, 0.3802], ["H", "2i", 0.4971, 0.5837, 0.3469], ["O", "2i", 0.2631, 0.0709, 0.9398], ["N", "2i", 0.0421, 0.1797, 0.1383], ["S", "2i", 0.1549, 0.0074, 0.3329], ["Cl", "2i", 0.2373, 0.2719, 0.6161], ["Cl", "2i", 0.3999, 0.3499, 0.1609]], "relaxed_in": "r²SCAN+rVV10", "starting_structure": "a measured one from the Crystallography Open Database"}, "values": {"refractive_index_at_long_wavelengths": 1.84, "electronic_permittivity": 3.38, "refractive_index_at_589_nm": 1.89, "refractive_index_at_589_nm_by_polarisation": {"at 29° from b": 1.78, "at 19° from c": 1.89, "at 56° from a": 2.0}, "birefringence_at_long_wavelengths": 0.195, "birefringence_at_589_nm": 0.22, "abbe_number": 23, "onset_of_direct_absorption_at_1_per_μm_eV": 4.43, "onset_above_band_gap_eV": 0.04, "onset_of_direct_absorption_at_10_per_μm_eV": 4.63, "direct_absorption_at_589_nm_per_μm": 0, "efficiency_of_an_ideal_solar_cell_0.5_μm_thick_by_direct_absorption_percent": 0.0}, "ground_state": {"method": "r²SCAN+rVV10", "program": "dft", "energy_above_hull_meV_per_atom": 249, "magnetic_order": "none"}, "notes_on_the_results": {"notes": ["Every transition is moved up by 0.80 eV, which makes the least direct gap 4.43 eV, as in HSE06. The band gap in HSE06 is 4.38 eV, and without phonons nothing is absorbed between the two.", "The transition across r²SCAN+rVV10's least direct gap, at a point near k = (0.4, −0.33, 0), is weak: its Kane energy 2|p|²/m is 0.12 eV, as a mean over polarisations. The first transition at that point whose mean Kane energy is 1 eV or more lies 0.43 eV higher.", "Some polarisation reaches 1 per μm at 4.43 eV, and at 4.51 eV all of them do, a spread of 0.09 eV. The first polarisation lies at 43° from b and the last at 33° from c, 80° apart.", "Up to 11 eV, the mean ε₂, smoothed by 0.1 eV, has peaks of 4.1 at 5.5 eV, 1.6 at 8.0 eV and 2.8 at 10.6 eV.", "The remaining notes are on the crystal's structure and ground state.", "Its volume ends 6% smaller than in the measured structure from which it began. The calculation leaves out thermal and zero-point expansion."]}, "run_times": {"this_property": ["HSE06 single point with band energies (62 atoms, 12 k-points, bands at 9 k-points): 47 s on 32 vCPUs (Intel Xeon).", "r²SCAN+rVV10 single point with independent-particle optics (62 atoms, 36 k-points, 258 bands, k·p interpolation between the k-points): 97 s on 16 vCPUs (Intel Xeon).", "r²SCAN+rVV10 single point with independent-particle optics (62 atoms, 36 k-points, 1 k-point for the optics, 96 empty bands): 49 s on 16 vCPUs (Intel Xeon).", "Together these used 64 vCPU-minutes."]}}